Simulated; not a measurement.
{"formula": "TiNiZn", "space_group": "Cmcm", "property": "orbital make-up of the electronic states", "method": {"name": "r²SCAN, with Löwdin's projections of the states", "program": "our DFT code", "known_error": "In our tests on 61 crystals, our DFT code and VASP agreed within 0.05 eV on a centre and 1 point on a share nine times in ten, but another choice of orbitals often changes a share by 10 to 60% of itself, and typically moves a centre by 0.1 eV, or by 0.3 for an early metal's d and 0.7 for a metal's p."}, "notes": ["Our DFT code projects the states on free atoms' orbitals, made orthogonal by Löwdin's method, and our own script averages over energy, so counts and shares are approximate.", "A shell's centre is the mean energy of the middle 80% of its filled states, over all its element's atoms, and its marks are the means around their 10% and 90% points. Its count includes its share of the bonds, so a formally empty shell has one too.", "In our tests against measurement (in arXiv:1505.05245 and arXiv:2007.11150), r²SCAN put the d states of Zn and Cd 1.6 to 3.2 eV too high.", "Energies are from the Fermi level, and states are counted down to −12 eV, or −17 for Ti 3d and Zn 3d. A shell may have gaps between its marks, so its centre is a mean and needn't be a level. Weight in a distant band can pull a mark far out, and the centre too.", "Densities of states are of both spins, and are converged to about 5%, except beside narrow peaks and in dips. Those at the Fermi level are averaged over about 0.1 eV, so beside a steep edge they take in its tail.", "The rest of the states lies in shells that aren't named, such as most elements' outer s, or in no orbital, as between the atoms. Most metals' empty p shells aren't projected on, so their neighbours' counts and shares take in part of that weight."], "values": {"filled_shells": {"Ti 3d": {"electrons_per_atom": 3.1, "centre_eV": -1.97, "lower_mark_eV": -4.6, "upper_mark_eV": -0.3}, "Ni 3d": {"electrons_per_atom": 8.8, "centre_eV": -2.42, "lower_mark_eV": -3.4, "upper_mark_eV": -1.4}, "Zn 3d": {"electrons_per_atom": 9.9, "centre_eV": -7.43, "lower_mark_eV": -7.9, "upper_mark_eV": -7.0}}, "states_at_the_fermi_level_per_eV_per_atom": 0.48, "mean_states_per_eV_per_atom_in_ranges_from_the_fermi_level": {"−1.5 to 0 eV": 0.66, "−0.3 to 0 eV": 0.54, "0 to 0.3 eV": 0.42, "0 to 1.5 eV": 0.73}, "shares_at_the_fermi_level_percent": {"Ti 3d": 60, "Ni 3d": 17, "Zn 3d": 1, "the rest": 21}, "states_at_the_fermi_level_per_eV_per_atom_of_its_element": {"Ti 3d": 0.88, "Ni 3d": 0.25, "Zn 3d": 0.013}}, "structure": {"cell": {"a": 4.077, "b": 7.911, "c": 4.974}, "sites": [["Ti", "4c", 0, 0.3074, 0.25], ["Ni", "4c", 0, 0.6209, 0.25], ["Zn", "4a", 0, 0, 0]], "relaxed_in": "r²SCAN", "starting_structure": "a calculated one from the Alexandria database"}, "ground_state": {"method": "r²SCAN", "program": "our DFT code", "energy_above_hull_meV_per_atom": 0, "magnetic_order": "none"}, "notes_on_the_results": {"notes": ["Within 1.5 eV of the Fermi level the density of states, per eV and atom and averaged over about 0.1 eV, is highest (1.16) at the upper end of that range. Within 1.5 eV of the Fermi level it is lowest (0.41) at +0.10 eV."]}, "run_times": {"this_property": ["Our DFT code, r²SCAN single point with density of states (6 atoms, 700 k-points, 4,212-point k-mesh for the density of states): 16 s on 16 vCPUs (AMD EPYC)."]}}